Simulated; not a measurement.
{"formula": "MnMoO4", "space_group": "C2/m", "property": "relaxed structure and ground state", "method": {"name": "SCAN", "program": "VASP 6.6.1", "in_general": "The crystal is relaxed with density functional theory in VASP, a plane-wave PAW code, using SCAN, a meta-GGA functional, with spin. DFT starts from a learned potential's guess (PET-MAD or PET-OMat) where that lies near the starting structure, and from the starting structure too where the guess goes far. A few collinear magnetic orders are tried wherever a moment survives, and the relaxation keeps the starting symmetry unless such an order lowers it. All this is at 0 K, for perfectly ordered crystals, without zero-point energy, spin–orbit coupling, a Hubbard U or long-range dispersion forces. VASP gives the energies, forces and stresses, and our own optimiser moves the atoms and the cell, with the stress corrected for the finite cutoff."}, "structure": {"cell": {"a": 10.444, "b": 9.443, "c": 7.124, "beta": 106.8}, "sites": [["Mn", "4g", 0, 0.1837, 0], ["Mn", "4i", 0.2054, 0, 0.3623], ["Mo", "4h", 0, 0.2497, 0.5], ["Mo", "4i", 0.2689, 0, 0.9051], ["O", "4i", 0.1415, 0, 0.0374], ["O", "4i", 0.1976, 0, 0.6488], ["O", "8j", 0.0421, 0.1528, 0.3072], ["O", "8j", 0.136, 0.3465, 0.0298], ["O", "8j", 0.1396, 0.3543, 0.6084]], "relaxed_in": "SCAN", "starting_structure": "a measured one from the Crystallography Open Database", "before_relaxation": {"space_group": "C2/m", "cell": {"a": 10.469, "b": 9.516, "c": 7.143, "beta": 106.28}, "sites": [["Mn", "4g", 0, 0.183, 0], ["Mn", "4i", 0.2047, 0, 0.3613], ["Mo", "4h", 0, 0.2516, 0.5], ["Mo", "4i", 0.2707, 0, 0.905], ["O", "4i", 0.1413, 0, 0.0365], ["O", "4i", 0.2029, 0, 0.6534], ["O", "8j", 0.0416, 0.1545, 0.3096], ["O", "8j", 0.1355, 0.3496, 0.0302], ["O", "8j", 0.1369, 0.3548, 0.6083]]}}, "values": {"volume_Å3_per_atom": 14.01, "density_g_per_cm3": 4.24, "formation_energy_eV_per_atom": -2.124, "band_gap_eV": 1.83, "least_direct_gap_eV": 1.86, "magnetic_order": "antiferromagnetic", "net_spin_moment_μB_per_formula_unit": 0.0, "largest_atomic_spin_moment_μB": 4.06}, "measured": ["Measured at an unlisted temperature: a = 10.469 Å, b = 9.516 Å, c = 7.143 Å and β = 106.28° (Abrahams and Reddy, Journal of Chemical Physics 43, 2533, 1965; COD 1527061). The relaxed volume is 1.5% smaller. In the measured cell, the relaxed fractional coordinates put every atom within 0.06 Å of its measured place."], "notes_on_the_results": {"notes": ["Relaxed MnMoO₄: space group C2/m, 24 atoms in the primitive cell, 14.01 Å³ per atom, 4.24 g/cm³", "Neighbours: Mn1 and Mn2 have 6 O at 2.06 to 2.24 Å [MnO₆ octahedron, angles 79 to 99°]. Mo1 and Mo2 have 4 O at 1.74 to 1.84 Å [MoO₄ tetrahedron, angles 106 to 119°]. O1 has 1 Mo at 1.84 Å and 3 Mn (1 at 2.22 and 2 at 2.24 Å). O2, O4 and O5 have 1 Mo at 1.74 to 1.76 Å and 1 Mn at 2.06 to 2.09 Å (Mo–O–Mn 154 to 166°). O3 has 1 Mo at 1.81 Å and 2 Mn at 2.12 and 2.18 Å. The shortest Mn–Mn distance is 3.33 Å and Mn–Mo 3.51 Å.", "Formation energy: −2.124 eV per atom, from antiferromagnetic δ-Mn (space group Im-3m, not its usual form), bcc Mo (space group Im-3m) and O₂ molecules.", "Magnetism: antiferromagnetic, with no net moment. Spins are parallel out to 5.09 Å, and opposed in all of the Mn2–Mn2 pairs at 5.21 Å and in all of the Mn1–Mn1 pairs at 5.37 Å. The moments within atomic spheres, whose radii are about 0.4 of each atom's shortest bond and so grow with it, are Mn1 ±4.06, Mn2 ±4.06, Mo2 ±0.04 μB.", "This is the lowest state found from 12 collinear starts. On the structure relaxed from parallel spins, rougher runs with fewer k-points give the states these energies in meV per Mn, by the share of pairs that are opposed: this order (none of Mn1–Mn2 at 3.33 Å, none of Mn2–Mn2 at 5.09 Å and all at 5.21 Å), −18.2; none of Mn1–Mn2 at 3.33 Å, half of Mn2–Mn2 at 5.09 Å and all at 5.21 Å, −15.5; none of Mn1–Mn2 at 3.33 Å, all of Mn2–Mn2 at 5.09 Å and none at 5.21 Å, −13.6; all of Mn1–Mn2 at 3.33 Å, none of Mn2–Mn2 at 5.09 Å and none at 5.21 Å, −5.5; parallel, 0. With the full k-points, and relaxed only where that promised a gain, this state lies 15.7 meV per Mn below parallel spins. Relaxing this order promised next to no gain, so its structure is the one to which the parallel start relaxed. The list leaves out further states, from −12.9 up.", "Band gap (SCAN): 1.83 eV, indirect. The least direct gap is 1.86 eV. That is in the zone of the magnetic cell, which is twice as large as the crystal's primitive cell and folds its bands."]}, "run_times": {"this_calculation": ["The learned potential PET-OMat, first guess at the structure, which DFT may not use (24 atoms): 8 s on 4 vCPUs (AMD EPYC).", "VASP, SCAN single point, 17 runs (spin-polarised): from 4.9 min (24 atoms, 18 k-points, light settings) to 78 min (48 atoms, 36 k-points) on 16 vCPUs, summing to 4.5 h.", "VASP, SCAN single point (24 atoms, 16 k-points, spin-polarised, light settings): 14 min on 4 vCPUs (AMD EPYC).", "The learned potential PET-OMat, finite-difference Hessian to precondition DFT's relaxation (24 atoms): 11 s on 4 vCPUs (Intel Xeon).", "VASP, SCAN relaxation (24 atoms, 18 k-points, spin-polarised, 6 steps): 35 min on 16 vCPUs (Intel Xeon).", "VASP, SCAN single point with band energies (48 atoms, 36 k-points, bands at 93 k-points, spin-polarised): 4.4 h on 32 vCPUs (Intel Xeon).", "Together these used 223 vCPU-hours."]}}